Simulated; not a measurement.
{"formula": "Cs2KCeCl6", "space_group": "Fm-3m", "property": "band gap", "method": {"name": "HSE06, without phonons or spin–orbit coupling", "program": "dft", "known_error": "We have no test on such magnets, and in our tests on 44 magnetic insulators of 3d metals HSE06 missed the measured gap by 0.7 eV on average."}, "notes": ["The remaining notes are on the crystal's structure and ground state.", "r²SCAN+U can choose the wrong magnetic order, or give one to a crystal that really has none."], "caution": "The crystal's structure or ground state is in some doubt; see the notes after the results.", "structure": {"cell": {"a": 11.426}, "sites": [["Cs", "8c", 0.25, 0.25, 0.25], ["K", "4a", 0, 0, 0], ["Ce", "4b", 0.5, 0.5, 0.5], ["Cl", "24e", 0.26, 0, 0]], "relaxed_in": "r²SCAN+U (U = 1 eV on Ce)", "starting_structure": "a calculated one from the Materials Project"}, "values": {"band_gap_eV": 4.74, "gap_type": "direct", "valence_top_at": "Γ", "conduction_bottom_at": "Γ", "least_direct_gap_eV": 4.74, "sizes_of_the_largest_moments_within_atomic_spheres_μB": {"Ce": 0.98}}, "ground_state": {"method": "r²SCAN+U", "program": "dft", "energy_above_hull_meV_per_atom": 21, "band_gap_eV": 2.17, "magnetic_order": "ferromagnetic", "kind_of_order_is_decided_in_this_method": false}, "notes_on_the_results": {"notes": ["Both edges belong to the majority spin.", "The valence bands are as high at W, to within 0.01 eV.", "The remaining notes are on the crystal's structure and ground state.", "The magnetic order is undecided, since the lowest states are too close to rank with confidence. The spins lie 8.1 Å or more apart and hardly couple, so they would be paramagnetic at all but the lowest temperatures."]}, "run_times": {"this_property": ["HSE06 single point with band energies (10 atoms, 3×3×3 k-mesh, bands at 3 k-points, spin-polarised): 98 s on 16 vCPUs (Intel Xeon)."]}}